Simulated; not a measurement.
{"material": "amorphous SiO₂/largely crystalline HfO₂ with an oxide layer of 50% Dy and 50% V", "family": "dipole layers between amorphous silica and largely crystalline hafnia", "design": {"dopant": "Dy", "codopant": "V", "share": 50}, "added_cations_1e14_per_cm2": {"Dy": 3.63, "V": 3.63}, "method": "Learned potentials made this structure. NEP89 quenched the two films, and PET-MAD relaxed them, and then, with every mass set to 25 u, melted the middle of the stack at 5000 K, held it at 3200 K for 4.5 ps, cooled it to 1400 K in 9 ps and then to 100 K, and relaxed it. r²SCAN in our DFT code at 500 eV (PAW, Γ point, dipole correction) then relaxed it for up to 12 steps, towards 0.12 eV/Å. Atoms tagged 0 stayed where the potentials put them, and those tagged 2 moved as one body. The undoped stacks' and crystalline oxides' values were calculated beforehand in our DFT code, with the same PAW files. A threshold shift is the vacuum step of a blank, which is the same stack with a layer of HfO₂, less this stack's. The learned potential is poor for open 4f shells, so it melted Y in place of Dy, and only the DFT relaxation tells the two apart. There Dy is trivalent, with its 4f electrons held in the core, so their levels are left out of the gap.", "check_against_measurements": "This method missed its check: for six elements, differences between mean shifts were 0.32 V off, where 0.25 was allowed and predicting no change gives 0.44. That supports a large change's direction, and not its size. The other quantities are unchecked. Measured with Dy alone, in other stacks: about −0.25 V from a 1 nm cap, of which an unknown share reached the interface (Van Elshocht et al., Journal of Vacuum Science and Technology B 27, 209, 2009). No measured shift was compared for V.", "limits": "There is no silicon channel, gate metal or fixed charge, and the layer was put at the interface by hand. The potentials have no explicit long-range electrostatics. PET-MAD's energies favour large dipoles more than r²SCAN's do, so it probably exaggerates differences between layers. The slab's free faces can set its gap. The melt's height is fixed by an assumed volume for each oxide, which the added thickness mostly repeats.", "note": "This is one small glass. Its step scatters from glass to glass by 0.6 to 1.2 V, depending on the layer, so only the mean of many is a prediction. A state's shares are as our DFT code divides it among the atoms, and another division would give other shares.", "caution": "Some of these results are doubtful; see the notes after them.", "zero_of_the_shifts": "The blank only adds HfO₂ to HfO₂, which should shift nothing, yet its vacuum step lies 0.26 ± 0.05 V from that of the stack with no layer, for an unknown cause. So the zero of these shifts is unsure by about that much, and those from the blank were mostly more negative than the measured ones.", "threshold_shift_of_all_cells_V": {"mean": -0.297, "standard_error": 0.083, "cells": 126, "mean_from_the_stack_with_no_layer": -0.037}, "r2SCAN": {"vacuum_step_hafnia_less_silica_eV": -3.705, "slab_gap_eV": 0.686, "highest_filled_state_shares": {"O": 0.95, "Si": 0.03, "Hf": 0.0, "Dy": 0.02, "V": 0.0}, "lowest_empty_state_shares": {"O": 0.26, "Si": 0.01, "Hf": 0.01, "Dy": 0.0, "V": 0.72}, "threshold_shift_V": 2.317, "largest_force_left_eV_per_angstrom": 0.09, "dopants": {"Dy": {"effective_coordination_number": 5.4, "oxygen_bond_angstrom": 2.248, "share_of_its_oxygens_on_Si": 0.41, "share_of_its_oxygens_on_Hf": 0.45}, "V": {"effective_coordination_number": 3.81, "oxygen_bond_angstrom": 1.729, "share_of_its_oxygens_on_Si": 0.18, "share_of_its_oxygens_on_Hf": 0.53}}, "Si_O_Si_bridges": 42, "oxygens_on_one_Si": 12, "O_O_bonds": 0}, "structure_from_the_learned_potentials": {"cell_angstrom": [10.5, 10.5, 30.0], "elements": "O O O Si O O Si Si O O O O O O Si O O Si Si O O O Si O O Si Si Si Si O O O Si Si O O O O O O O O O Si O Si O O O O O O Si Si Si O Si O Si O Si O O Si O Si Si O O O O O O O Hf O O O Hf O O O Hf O O O O Hf Hf Hf O Hf Hf Hf O Hf Hf O Hf O Hf Hf O O O Hf Hf O O O O O Hf O O O Hf O O O Hf Hf O Hf O Hf Hf O O O O O O O O O Hf O O O O O O O Dy O V O O O O V O V Dy O O O O O V O Dy O O O Dy O", "tags": "001010111011001110000110000011110101011110001100110011000111111100001100212122211211121222112121112111212212211112122212222121111112221122221212111111111111111111111111", "positions_angstrom": [[1.993, 1.491, 9.054], [4.124, 2.274, 7.657], [8.832, 6.192, 14.538], [9.264, 4.665, 6.133], [8.382, 8.395, 10.273], [5.684, 2.677, 5.626], [4.722, 10.256, 9.707], [3.584, 4.077, 11.421], [8.055, 0.567, 10.431], [8.797, 4.752, 7.687], [7.889, 9.702, 15.144], [0.946, 6.005, 10.221], [2.145, 7.383, 8.117], [10.11, 0.345, 8.809], [6.316, 5.084, 10.999], [8.993, 6.286, 11.902], [3.239, 3.535, 9.958], [0.971, 0.713, 8.046], [4.201, 2.12, 6.051], [4.209, 0.537, 5.689], [8.827, 8.846, 6.142], [3.846, 2.96, 12.54], [7.555, 9.677, 9.715], [0.707, 1.694, 6.764], [6.186, 9.282, 6.122], [2.077, 8.446, 6.884], [9.853, 7.606, 6.452], [4.667, 9.713, 6.51], [0.336, 0.575, 12.57], [3.379, 9.627, 10.34], [6.798, 4.71, 9.445], [4.701, 5.172, 11.12], [0.854, 7.152, 9.082], [9.395, 1.387, 9.979], [7.365, 2.613, 7.756], [6.813, 3.866, 11.9], [4.688, 10.034, 8.098], [10.397, 1.442, 11.241], [0.652, 6.614, 13.034], [0.912, 8.537, 9.988], [0.103, 10.132, 16.464], [10.065, 7.369, 8.078], [2.804, 2.816, 5.478], [7.881, 3.848, 8.674], [4.97, 1.24, 10.218], [7.977, 9.943, 13.514], [1.689, 9.894, 7.489], [1.978, 3.761, 7.755], [1.051, 1.518, 13.642], [6.631, 6.647, 11.23], [3.549, 8.567, 6.209], [7.71, 10.076, 8.146], [2.087, 8.976, 11.024], [1.573, 6.317, 11.741], [2.926, 2.761, 8.624], [8.186, 3.61, 5.459], [1.425, 3.113, 6.37], [6.032, 9.378, 10.148], [7.955, 7.483, 11.578], [7.711, 8.501, 12.809], [3.408, 8.319, 16.436], [1.547, 5.988, 18.422], [9.513, 10.373, 13.19], [9.731, 5.758, 13.274], [9.304, 6.249, 5.716], [7.235, 2.443, 6.134], [7.643, 9.903, 6.535], [7.726, 0.898, 5.843], [8.949, 2.917, 9.593], [2.305, 4.884, 12.092], [0.268, 4.088, 5.799], [0.856, 7.983, 5.901], [8.301, 4.816, 24.488], [6.819, 8.39, 20.487], [1.757, 3.063, 24.112], [9.369, 4.724, 20.897], [8.299, 1.316, 24.484], [0.285, 10.064, 22.727], [9.672, 8.313, 23.013], [1.646, 1.281, 20.803], [4.198, 10.049, 19.066], [0.283, 3.065, 22.725], [5.344, 8.262, 19.007], [1.258, 3.025, 18.923], [6.679, 6.604, 18.728], [3.008, 10.071, 22.529], [3.788, 3.41, 15.602], [1.758, 10.064, 24.114], [1.758, 6.562, 24.108], [7.008, 6.563, 24.116], [1.406, 4.654, 15.919], [2.771, 3.113, 20.41], [4.424, 8.316, 23.01], [2.716, 9.956, 20.411], [3.052, 8.316, 24.48], [8.054, 10.012, 20.397], [8.029, 6.658, 20.382], [4.115, 8.255, 20.837], [7.004, 3.063, 24.113], [6.76, 10.163, 18.512], [7.851, 3.02, 20.567], [0.058, 4.688, 19.234], [0.609, 1.315, 24.54], [2.195, 8.553, 17.554], [3.052, 4.813, 24.478], [9.671, 1.314, 23.013], [0.184, 1.395, 19.431], [5.86, 8.317, 24.541], [5.534, 3.063, 22.722], [8.051, 1.869, 16.704], [4.178, 4.722, 20.779], [6.883, 0.54, 13.165], [5.448, 1.184, 19.111], [3.01, 6.565, 22.524], [4.927, 1.438, 17.074], [5.536, 6.565, 22.726], [4.419, 1.313, 23.013], [0.611, 4.816, 24.538], [6.86, 4.86, 20.556], [8.259, 10.064, 22.529], [7.007, 10.064, 24.112], [9.67, 4.814, 23.013], [8.302, 8.314, 24.486], [5.52, 4.911, 19.036], [0.611, 8.311, 24.539], [2.765, 6.542, 20.373], [8.266, 10.186, 16.946], [6.853, 1.194, 20.642], [1.619, 8.234, 20.286], [1.472, 10.487, 18.684], [6.796, 4.572, 17.05], [8.258, 6.564, 22.53], [0.286, 6.563, 22.719], [5.86, 4.814, 24.537], [9.368, 1.337, 20.962], [9.366, 4.371, 17.11], [4.423, 4.814, 23.008], [5.858, 1.313, 24.539], [3.005, 3.059, 22.525], [3.05, 1.315, 24.488], [4.175, 6.513, 18.918], [8.256, 3.067, 22.528], [9.341, 8.346, 20.782], [5.538, 10.065, 22.72], [1.674, 3.467, 13.862], [3.928, 3.362, 18.551], [8.008, 3.38, 17.44], [1.421, 9.949, 12.111], [1.574, 4.86, 20.662], [10.266, 4.251, 13.352], [9.149, 2.948, 19.014], [1.717, 10.31, 16.799], [8.578, 8.351, 17.471], [3.639, 2.509, 16.918], [8.385, 6.382, 16.53], [6.577, 2.98, 18.879], [9.41, 6.359, 18.927], [4.896, 8.358, 17.0], [4.187, 1.531, 20.724], [2.159, 1.53, 16.679], [1.581, 6.125, 16.599], [9.372, 10.407, 18.836], [5.858, 1.957, 12.018], [2.602, 7.556, 11.662], [3.014, 6.864, 15.813], [0.164, 7.003, 16.458], [0.079, 8.274, 18.558], [2.899, 9.658, 15.601]]}, "structure_after_r2SCAN": {"cell_angstrom": [10.5, 10.5, 30.0], "elements": "O O O Si O O Si Si O O O O O O Si O O Si Si O O O Si O O Si Si Si Si O O O Si Si O O O O O O O O O Si O Si O O O O O O Si Si Si O Si O Si O Si O O Si O Si Si O O O O O O O Hf O O O Hf O O O Hf O O O O Hf Hf Hf O Hf Hf Hf O Hf Hf O Hf O Hf Hf O O O Hf Hf O O O O O Hf O O O Hf O O O Hf Hf O Hf O Hf Hf O O O O O O O O O Hf O O O O O O O Dy O V O O O O V O V Dy O O O O O V O Dy O O O Dy O", "tags": "001010111011001110000110000011110101011110001100110011000111111100001100212122211211121222112121112111212212211112122212222121111112221122221212111111111111111111111111", "positions_angstrom": [[1.993, 1.491, 9.054], [4.124, 2.274, 7.657], [9.092, 6.323, 14.501], [9.264, 4.665, 6.133], [8.395, 8.388, 10.272], [5.684, 2.677, 5.626], [4.75, 10.253, 9.691], [3.656, 4.026, 11.404], [8.066, 0.552, 10.456], [8.797, 4.752, 7.687], [8.19, 9.564, 15.146], [0.995, 5.973, 10.184], [2.145, 7.383, 8.117], [10.11, 0.345, 8.809], [6.373, 5.032, 11.022], [9.079, 6.303, 11.864], [3.305, 3.517, 9.949], [0.971, 0.713, 8.046], [4.201, 2.12, 6.051], [4.209, 0.537, 5.689], [8.827, 8.846, 6.142], [3.873, 2.899, 12.533], [7.565, 9.67, 9.704], [0.707, 1.694, 6.764], [6.186, 9.282, 6.122], [2.077, 8.446, 6.884], [9.853, 7.606, 6.452], [4.667, 9.713, 6.51], [0.373, 0.491, 12.522], [3.393, 9.642, 10.304], [6.813, 4.705, 9.467], [4.766, 5.128, 11.17], [0.854, 7.152, 9.082], [9.404, 1.377, 9.972], [7.365, 2.613, 7.756], [6.869, 3.806, 11.916], [4.688, 10.034, 8.098], [10.43, 1.409, 11.236], [0.789, 6.625, 12.947], [0.914, 8.507, 10.028], [1.103, 9.815, 16.241], [10.065, 7.369, 8.078], [2.804, 2.816, 5.478], [7.881, 3.848, 8.674], [5.016, 1.22, 10.257], [8.048, 9.857, 13.514], [1.689, 9.894, 7.489], [1.978, 3.761, 7.755], [1.019, 1.41, 13.667], [6.684, 6.588, 11.28], [3.549, 8.567, 6.209], [7.71, 10.076, 8.146], [2.145, 8.946, 10.993], [1.688, 6.29, 11.654], [2.926, 2.761, 8.624], [8.186, 3.61, 5.459], [1.425, 3.113, 6.37], [6.047, 9.36, 10.148], [7.989, 7.465, 11.561], [7.696, 8.44, 12.816], [4.375, 7.97, 16.184], [2.536, 5.654, 18.184], [9.562, 10.238, 13.084], [9.875, 5.808, 13.198], [9.304, 6.249, 5.716], [7.235, 2.443, 6.134], [7.643, 9.903, 6.535], [7.726, 0.898, 5.843], [8.95, 2.907, 9.607], [2.369, 4.845, 12.039], [0.268, 4.088, 5.799], [0.856, 7.983, 5.901], [9.267, 4.465, 24.286], [7.801, 8.053, 20.267], [2.722, 2.712, 23.91], [10.368, 4.36, 20.692], [9.264, 0.966, 24.282], [1.251, 9.713, 22.524], [10.637, 7.962, 22.811], [2.611, 0.926, 20.6], [5.201, 9.7, 18.897], [1.249, 2.714, 22.523], [6.307, 7.91, 18.793], [2.261, 2.698, 18.73], [7.688, 6.283, 18.497], [3.974, 9.72, 22.327], [5.025, 3.168, 15.581], [2.723, 9.713, 23.912], [2.723, 6.212, 23.906], [7.974, 6.213, 23.914], [2.317, 4.296, 15.701], [3.756, 2.771, 20.218], [5.389, 7.965, 22.808], [3.692, 9.617, 20.198], [4.017, 7.965, 24.278], [9.043, 9.681, 20.185], [9.02, 6.345, 20.18], [5.09, 7.894, 20.639], [7.97, 2.712, 23.91], [7.754, 9.853, 18.344], [8.87, 2.666, 20.356], [1.056, 4.368, 19.022], [1.574, 0.964, 24.338], [3.181, 8.224, 17.316], [4.018, 4.462, 24.276], [10.637, 0.963, 22.811], [1.184, 1.051, 19.206], [6.826, 7.967, 24.338], [6.499, 2.712, 22.52], [9.114, 1.56, 16.482], [5.157, 4.368, 20.599], [6.947, 0.479, 13.299], [6.418, 0.859, 18.949], [3.976, 6.215, 22.322], [5.976, 1.058, 16.907], [6.502, 6.215, 22.524], [5.384, 0.962, 22.81], [1.576, 4.466, 24.336], [7.864, 4.526, 20.325], [9.225, 9.714, 22.327], [7.972, 9.713, 23.91], [10.635, 4.464, 22.811], [9.268, 7.963, 24.284], [6.542, 4.552, 18.811], [1.576, 7.96, 24.337], [3.747, 6.201, 20.162], [9.135, 9.889, 16.731], [7.837, 0.852, 20.479], [2.606, 7.892, 20.055], [2.492, 10.157, 18.451], [7.726, 4.203, 16.936], [9.224, 6.213, 22.328], [1.252, 6.213, 22.516], [6.825, 4.463, 24.335], [10.363, 1.008, 20.754], [10.322, 4.072, 16.921], [5.388, 4.463, 22.806], [6.823, 0.963, 24.337], [3.97, 2.709, 22.323], [4.016, 0.965, 24.286], [5.18, 6.138, 18.732], [9.221, 2.717, 22.326], [10.316, 8.016, 20.605], [6.504, 9.714, 22.518], [1.712, 3.345, 13.669], [4.972, 2.911, 18.434], [9.004, 3.035, 17.242], [1.505, 9.9, 12.118], [2.557, 4.532, 20.457], [10.338, 4.279, 13.375], [10.163, 2.615, 18.791], [2.718, 10.001, 16.546], [9.571, 8.077, 17.248], [4.702, 2.15, 16.74], [9.204, 6.077, 16.5], [7.61, 2.601, 18.696], [10.42, 6.065, 18.761], [5.843, 7.985, 16.812], [5.149, 1.155, 20.57], [3.187, 1.2, 16.415], [2.517, 5.783, 16.363], [10.374, 10.065, 18.65], [5.96, 1.876, 12.037], [2.722, 7.519, 11.571], [3.943, 6.518, 15.575], [1.085, 6.631, 16.24], [1.074, 7.987, 18.283], [3.871, 9.305, 15.349]]}, "notes_on_the_results": {"known_limit": "Where our DFT code holds a lanthanide's 4f shell in the core, it uses pslibrary's PAW files with an added f projector. That projector was set by agreement with VASP, so a repeat in VASP isn't wholly independent. "}, "run_times": ["melt and quench of 2 cells with the learned potential PET-MAD, 64 runs (168 atoms): 2,543 to 5,725 s each on 4 vCPUs (AMD EPYC, Intel Xeon).", "r²SCAN relaxation in our DFT code, 128 runs (168 atoms): 115 to 1,198 s each on 16 vCPUs (AMD EPYC, Intel Xeon).", "HSE06 single point in our DFT code, 4 runs (168 atoms): 693 to 1,513 s each on 16 vCPUs (AMD EPYC, Intel Xeon)."]}